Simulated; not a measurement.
{"formula": "Ca3In2Sb4", "space_group": "Pnnm", "property": "relaxed structure and formation energy", "method": {"name": "r²SCAN+rVV10", "program": "dft"}, "notes": ["A learned potential took the relaxation's first steps, and DFT finished it. No distortion of lower symmetry was looked for, except any that an order of spins or orbitals brings, so the crystal may be unstable against one.", "The values with spin–orbit coupling rest on a further run, with no atom moved. All the others leave it out.", "The hull is built from a list of measured and predicted phases of these elements, in the same method. Most of those were relaxed by a learned potential and then loosely by DFT, which in a few left the potential's cell as it was.", "A label such as Ca1 counts that element's sites, in the structure's order.", "The formation energy is relative to fcc Ca, fcc In and rhombohedral Sb.", "Our list of phases has no other structure of this formula, so none was compared.", "Its two gaps alone don't show whether spin–orbit coupling has inverted the bands.", "With spin–orbit coupling a gap in r²SCAN+rVV10 is usually too narrow, unless the bands are inverted, so it needn't be nearer the real one than the gap without."], "caution": "Some of these results are doubtful; see the notes after them.", "structure": {"cell": {"a": 6.951, "b": 17.062, "c": 4.649}, "sites": [["Ca", "2a", 0, 0, 0], ["Ca", "4g", 0.2825, 0.1939, 0], ["In", "4g", 0.1443, 0.41, 0], ["Sb", "4g", 0.2207, 0.8251, 0], ["Sb", "4g", 0.2601, 0.5711, 0]], "relaxed_in": "r²SCAN+rVV10", "before_relaxation": {"source": "a calculated one from the Alexandria database", "space_group": "Pnnm", "cell": {"a": 6.983, "b": 17.151, "c": 4.731}, "sites": [["Ca", "2a", 0, 0, 0], ["Ca", "4g", 0.284, 0.1938, 0], ["In", "4g", 0.145, 0.4097, 0], ["Sb", "4g", 0.2179, 0.8243, 0], ["Sb", "4g", 0.2642, 0.5722, 0]]}}, "values": {"formation_energy_eV_per_atom": -0.83, "energy_above_hull_meV_per_atom": 4, "cohesive_energy_eV_per_atom": 3.4, "band_gap_eV": 0.24, "gap_is_direct": false, "least_direct_gap_eV": 0.26, "density_g_per_cm3": 5.04, "volume_Å3_per_atom": 30.63, "magnetic_order": "none", "formation_energy_with_spin_orbit_eV_per_atom": -0.832, "band_gap_with_spin_orbit_eV": 0.08, "least_direct_gap_with_spin_orbit_eV": 0.08, "dimensions_of_bonding": 3, "is_polar": false, "nearest_neighbours_Å": {"In–Sb": 2.83, "Ca–Sb": 3.11}, "neighbours": {"Ca1": "6 Sb (4 at 3.11 and 2 at 3.35 Å) and 4 In at 3.72 Å", "Ca2": "6 Sb at 3.14 to 3.51 Å, 3 In (1 at 3.81 and 2 at 3.86 Å) and 1 Ca at 3.85 Å", "In": "4 Sb (1 at 2.83, 1 at 2.86 and 2 at 2.89 Å), 1 In at 3.67 Å and 5 Ca (2 at 3.72, 1 at 3.81 and 2 at 3.86 Å)", "Sb1": "2 In at 2.89 Å (107° apart) and 5 Ca at 3.23 to 3.51 Å", "Sb2": "2 In at 2.83 and 2.86 Å and 4 Ca (2 at 3.11 and 2 at 3.14 Å)"}, "lowest_mixture_of_other_formulas": [{"formula": "Ca5In2Sb6", "space_group": "Pbam", "share_of_atoms": 0.722, "formation_energy_eV_per_atom": -0.935, "structure_is_from": "the Materials Project"}, {"formula": "CaIn2Sb2", "space_group": "P6_3/mmc", "share_of_atoms": 0.278, "formation_energy_eV_per_atom": -0.571, "structure_is_by_analogy": true}], "energy_above_that_mixture_meV_per_atom": 4}, "notes_on_the_results": {"notes": ["With a gap as narrow as this crystal's, r²SCAN+rVV10 can put the wrong valley lowest, as it does in Ge.", "The relaxed crystal is itself among the listed phases, one built by analogy with a form of Ca₃In₂As₄.", "No moments survive from a start with parallel spins.", "The band gap is indirect, from Γ to a point near k = (0.4, 0, 0). The least direct gap lies at Γ. Here k is in the reciprocal axes of the conventional cell.", "In r²SCAN+rVV10, a gap as narrow as this crystal's is often half the real one, or less."], "on_the_method": {"known_error": "On compounds with a large volume per atom in our tests, it missed measured formation enthalpies by 0.06 eV per atom and volumes by 1.7% on average. Its competing phases and elements may have used any of our builds. Put on one zero, their energies agreed within 0.13 meV per atom in nine of ten, but about one magnetic run in fifty ended in another state."}}, "run_times": {"relaxation_and_ground_state": ["The learned potential PET-MAD, first guess at the structure, which DFT may not use (18 atoms): 12 s on 4 vCPUs (AMD EPYC).", "r²SCAN+rVV10 single point, 4 runs (18 atoms): from 14 s (24 k-points) to 20 s (16 k-points, spin-polarised) on 4 vCPUs (AMD EPYC), summing to 68 s.", "r²SCAN+rVV10 single point (18 atoms, 80 k-points): 14 s on 16 vCPUs (Intel Xeon).", "r²SCAN+rVV10 relaxation (18 atoms, 40 k-points, 6 steps): 14 s on 16 vCPUs (AMD EPYC).", "r²SCAN+rVV10 single point with band energies, 5 runs (18 atoms, 48 k-points): from 10 s (bands at 11 k-points) to 20 s (bands at 53 k-points) on 16 vCPUs, summing to 63 s.", "r²SCAN+rVV10+SOC single point with band energies, 2 runs (18 atoms, 24 k-points): 24 s (bands at 13 k-points) and 28 s (with a search for the band edges over many further k-points) on 16 vCPUs (Intel Xeon).", "Together these used 43 vCPU-minutes."]}}